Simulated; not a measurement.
{"formula": "MnGeO3", "space_group": "R-3", "property": "surface energy and band edges", "of": {"face": "(0 0 0 1)", "termination": "Mn, with 3 O at 0.90 Å beneath it as cut"}, "method": {"name": "r²SCAN+U (U = 1.7 eV on Mn) on a slab, with HSE06 for the band edges that are marked so", "program": "dft", "known_error": "Magnets with a gap are untested, and on ten faces of other crystals ionisation energies were on average 0.8 eV too low in r²SCAN and 0.4 eV off in HSE06, and up to 1.7 and 1.1 too low. No slab in those tests had a U."}, "notes": ["The slab was started in the crystal's magnetic order, and no other was tried at the face.", "The band edges are the crystal's own, and leave out the face's states in the gap.", "The moments are sizes, for each element's outermost atoms, however deep those lie. Each is within a sphere whose radius is about 0.4 of its atom's shortest bond, so a change in that bond at the face changes the value by that alone.", "The cut breaks 27.5 Mn–O (2.34 Å) bonds per nm², for the two new faces together.", "With a U, the d or f electrons at a face may have several states, and no other was sought.", "The slab is bare and stoichiometric. A learned potential (PET-OMat) chose its cut and starting positions, from which r²SCAN+U relaxed it, with its middle held. A reconstruction may have been missed.", "The remaining notes are on the crystal's structure and ground state.", "The measured crystal that matches it was made under high pressure, and may be only metastable at normal pressure.", "In our tests on oxides of divalent Mn or Ni, the gap in r²SCAN with a U was mostly too narrow, by up to 1.8 eV.", "r²SCAN+U can choose the wrong magnetic order, or give one to a crystal that really has none."], "structure": {"cell": {"a": 5.021, "c": 14.395}, "sites": [["Mn", "6c", 0, 0, 0.1363], ["Ge", "6c", 0, 0, 0.3427], ["O", "18f", 0.0128, 0.3824, 0.9261]], "relaxed_in": "r²SCAN+U (U = 1.7 eV on Mn)", "starting_structure": "a measured one from the Crystallography Open Database", "slab": {"atoms": 50, "thickness_A": 24.0, "surface_cell": {"a": 5.02, "b": 5.02, "gamma": 120.0}}}, "values": {"surface_energy_J_per_m2": 0.81, "ionisation_energy_eV": 4.46, "electron_affinity_eV": 1.88, "ionisation_energy_hse06_eV": 5.04, "electron_affinity_hse06_eV": 1.48, "gap_at_face_eV": 2.42, "empty_surface_states_below_conduction_bottom_eV": 0.16, "tensile_surface_stress_averaged_over_directions_N_per_m": -0.9, "outer_atoms_move_out_from_slab_middle_A": {"Mn": -0.4}, "moment_within_spheres_of_topmost_atoms_μB": {"Mn": 3.95}, "their_moment_within_spheres_in_the_crystal_μB": {"Mn": 4.16}}, "ground_state": {"method": "r²SCAN+U", "program": "dft", "energy_above_hull_meV_per_atom": 0, "magnetic_order": "antiferromagnetic"}, "run_times": {"this_property": ["The learned potential PET-OMat, first guess at the structure, which DFT may not use (10 atoms): 9 s on 4 vCPUs (Intel Xeon).", "The learned potential PET-OMat, screening and relaxations of candidate slabs, 3 runs (at most 96 atoms): from 77 s (1 face) to 3.8 min (14 faces) on 16 vCPUs, summing to 6.7 min.", "r²SCAN+U relaxation in a fixed cell, 6 runs (spin-polarised, cell with vacuum): from 19 s (30 atoms, 16 k-points, 5 steps) to 73 s (50 atoms, 12 k-points, 6 steps) on 16 vCPUs (AMD EPYC), summing to 3.9 min.", "r²SCAN+U single point, 5 runs (spin-polarised): from 21 s (10 atoms, 96 k-points) to 36 s (30 atoms, 16 k-points, cell with vacuum) on 4 vCPUs (AMD EPYC), summing to 2.1 min.", "r²SCAN+U single point, 7 runs (spin-polarised, cell with vacuum): from 15 s (30 atoms, 9 k-points) to 56 s (50 atoms, 16 k-points) on 16 vCPUs (AMD EPYC), summing to 3.8 min.", "r²SCAN+U single point with band energies, 3 runs (50 atoms, 16 k-points, spin-polarised, cell with vacuum): from 50 s (bands at 14 k-points) to 2.1 min (bands at 38 k-points) on 16 vCPUs (AMD EPYC), summing to 4.6 min.", "r²SCAN+U single point with band energies (10 atoms, 4×4×4 k-mesh, bands at 1 k-point, spin-polarised): 10 s on 4 vCPUs (AMD EPYC).", "HSE06 single point with band energies (10 atoms, 4×4×4 k-mesh, bands at 3 k-points, spin-polarised): 23 s on 16 vCPUs (AMD EPYC).", "HSE06 single point, 3 runs (30 atoms, 9 k-points, spin-polarised, cell with vacuum): 7.1 to 11 min each on 16 vCPUs (AMD EPYC), summing to 27 min.", "Together these used 12 vCPU-hours.", "These runs were for 3 cuts of its faces together."]}}